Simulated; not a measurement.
{"formula": "KGeH3", "space_group": "P2_1/m", "property": "point defect", "of": {"defect": "Li on Ge's site"}, "method": {"name": "HSE06 supercell at one k-point, with the atoms held where r²SCAN left them after a search in PBEsol, and corrected for its size", "program": "VASP 6.6.1, with our DFT code for the band gap and the permittivities, and pydefect 0.10.1 for the correction"}, "notes": ["Charges from +1 to −1 were calculated, in a supercell of 60 atoms whose images lie 10.7 Å apart. There, at one mean-value k-point, away from Γ, VASP relaxed nine defect structures with PBEsol, and then, with r²SCAN, the best at each charge that the defect held. A relaxation stops, often at its first step in the second functional, once it is predicted to gain under 4 meV more in the first or 8 meV in the second, and that gain is counted. One that runs out of steps may have up to 50 meV left. The size correction (after Kumagai and Oba) uses a static permittivity of 5.8 to 7.5 by axis.", "This Li has no valence electron left to give once the defect's charge is −1, so at +1 the further holes are on the host's atoms. Only the nearest neighbours are listed, so longer bonds may be left out.", "The remaining notes are on the crystal's structure and ground state.", "The gap in r²SCAN is typically 20 to 30% too narrow, by our tests."], "caution": "Some of these results are doubtful; see the notes after them.", "structure": {"cell": {"a": 4.789, "b": 5.369, "c": 6.956, "beta": 110.13}, "sites": [["K", "2e", 0.1412, 0.25, 0.2529], ["Ge", "2e", 0.3817, 0.25, 0.8195], ["H", "2e", 0.7221, 0.25, 0.8363], ["H", "4f", 0.3018, 0.0346, 0.649]], "relaxed_in": "r²SCAN", "starting_structure": "a calculated one, made by putting other elements into a structure from the Materials Project or the Crystallography Open Database and relaxing it with the learned potential PET-OMat"}, "values": {"host_band_gap_eV": 3.11, "stable_charges": [1, -1], "transition_levels": [{"charges": "+1/-1", "above_valence_band_eV": 2.07, "below_conduction_band_eV": 1.04}]}, "ground_state": {"method": "r²SCAN", "program": "our DFT code", "energy_above_hull_meV_per_atom": 0, "magnetic_order": "none"}, "notes_on_the_results": {"notes": ["VASP then ran HSE06 on four of the defect's structures and on the perfect cell, with the atoms held. Those are the states that were stable in r²SCAN or might become so, and the hybrid hasn't tested any other charge. The valence-band top is the perfect cell's highest level, moved by r²SCAN's step from its k-point to the true top, and the gap of 3.1 eV is HSE06's by our DFT code.", "As the Fermi level rises through the gap, the defect's charge goes from +1 to −1. (+1/−1) lies 2.07 eV above the valence-band top and 1.04 eV below the conduction-band bottom. It takes more than one electron at once (negative U), and there the charge 0 lies 0.68 eV higher.", "Counting from the valence-band top, the study from r²SCAN's energies, in the same gap, has (+1/−1) at 1.97 eV.", "At a charge of −1, it has 3 H at 1.77 Å, where Ge had 3 H at 1.60 Å, and lies 0.6 Å off the site. At a charge of +1, it has 3 H at 1.71 to 1.99 Å, where Ge had 3 H at 1.60 Å, and lies 0.5 Å off the site, and one H atom has moved 2.0 Å off its site, and two H have formed a bond of 0.78 Å.", "HSE06 often makes so wide a gap too narrow, by a few tenths of an eV or, in the widest, by over 2 eV, so levels may lie further from one edge or both than is given, and one just inside the true gap may be missed.", "Another form of this crystal is 3 meV per atom lower, so this one may be unstable to a distortion that this supercell can't hold."], "on_the_method": {"known_error": "Only two deep acceptors' levels were checked, which were 0.06 and 0.13 eV deeper than measured."}}, "run_times": {"this_property": ["Our DFT code, r²SCAN single point, 2 runs (10 atoms): 7 s (60 k-points) and 13 s (216 k-points) on 4 vCPUs (Intel Xeon).", "Our DFT code, HSE06 single point (10 atoms, 60 k-points): 35 s on 16 vCPUs (Intel Xeon).", "Our DFT code, r²SCAN single point with band energies (10 atoms, 126 k-points, bands at 4 k-points): 11 s on 4 vCPUs (Intel Xeon).", "Our DFT code, r²SCAN DFPT Γ-point phonons, permittivity and Born charges with their ground state (10 atoms, 90 k-points, further k-points of its own for the field's response): 31 s on 16 vCPUs (Intel Xeon).", "pydefect, finite-size charge corrections, 14 runs: 2 s each on 4 vCPUs (Intel Xeon), summing to 28 s.", "Its runs, timed or not, include those on the perfect crystal, and the semilocal search for the defect's structures."]}}